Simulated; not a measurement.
{"formula": "Na2Li2PbO4", "space_group": "C2/m", "property": "effective masses", "method": {"name": "r²SCAN without spin–orbit coupling or phonons, as the bare bands' conductivity masses, averaged over each edge's carriers at 300 K", "program": "The DFT code and BoltzTraP2 26.3.1", "known_error": "We have no test on bands as narrow as its holes', whose masses depend strongly on the functional, and whose real carriers often hop as small polarons, while in our tests the electrons' masses of 12 semiconductors were 8% off HSE06's."}, "notes": ["A carrier's mass is the harmonic mean over directions.", "The distance to the next band is the least at one k-point, among the states within 0.1 eV of the edge.", "Coordinates of k are in the reciprocal axes of the conventional cell.", "The remaining notes are on the crystal's structure and ground state.", "The gap in r²SCAN is typically 20 to 30% too narrow, by our tests."], "caution": "Some of these results are doubtful; see the notes after them.", "values": {"electron_mass_mₑ": 0.43, "electron_masses_by_direction_mₑ": {"at 8° from the normal to the ab plane": 0.39, "along b": 0.41, "at 8° from a": 0.49}, "electron_density_of_states_mass_mₑ": 0.42, "effective_density_of_conduction_states_at_300_K_per_cm3": 6.8e+18, "conduction_bottom_at": "Γ", "distance_to_the_next_conduction_band_eV": 3.77, "hole_mass_mₑ": 3.7, "hole_masses_by_direction_mₑ": {"normal to the ab plane": 2.1, "along b": 3.6, "along a": 18}, "hole_density_of_states_mass_mₑ": 6.9, "effective_density_of_valence_states_at_300_K_per_cm3": 4.6e+20, "valence_top_at": "zone-boundary point k = (1, 0, 0)", "distance_to_the_next_valence_band_eV": 0.0}, "structure": {"cell": {"a": 11.058, "b": 3.29, "c": 7.89, "beta": 128.09}, "sites": [["Na", "4i", 0.1764, 0, 0.7848], ["Li", "4i", 0.3428, 0, 0.6179], ["Pb", "2a", 0, 0, 0], ["O", "4i", 0.2199, 0, 0.3109], ["O", "4i", 0.4348, 0, 0.1239]], "relaxed_in": "r²SCAN", "starting_structure": "a calculated one from the Alexandria database"}, "ground_state": {"method": "r²SCAN", "program": "dft", "energy_above_hull_meV_per_atom": 28, "magnetic_order": "none"}, "notes_on_the_results": {"notes": ["HSE06 puts the valence top near k = (0.15, 0.21, 0.12), so the holes' masses may differ from these."]}, "run_times": {"this_property": ["r²SCAN single point with band energies (9 atoms, 81 k-points, bands at 148 k-points): 9 s on 4 vCPUs (Intel Xeon).", "r²SCAN single point with band energies, 4 runs (9 atoms, 81 k-points): from 5 s (bands at 297 k-points) to 11 s (bands at 320 k-points) on 16 vCPUs (Intel Xeon), summing to 27 s.", "BoltzTraP2, band interpolation and Boltzmann transport (9 atoms, 6 bands, 671 irreducible k-points): 13 s on 4 vCPUs (AMD EPYC).", "Together these used 8.7 vCPU-minutes."]}}